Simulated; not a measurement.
{"formula": "Sc4CoRh2Au", "space_group": "R-3m", "property": "magnetocrystalline anisotropy and orbital moments", "method": {"name": "r²SCAN with spin–orbit coupling, in the projected form, by second variation, summed by tetrahedra", "program": "dft", "known_error": "On 20 ferromagnetic metals in our tests, given their measured structures and orders, it had the measured easy direction for 16 and the anisotropy constant within a factor of two for 10, but another order can reverse its sign. r²SCAN has no unique form for spins that can tilt. On 60 random magnets with small cells, in the DFT code but with smearing, older PAW data and coarser k-meshes, the spin–orbit part in its multicollinear form, which we trust less, differed from the projected form's by a median of 21%, and had the other sign for 6. In the projected form, second variation came within 10% of self-consistent runs for 56 of the 58 of those that had both."}, "notes": ["With so heavy an element, second variation can be a third off a self-consistent result.", "The anisotropy is for 0 K, and includes the dipolar energy. We haven't tested the orbital moments against measurements.", "An element's sites are numbered as they come in the structure.", "The remaining notes are on the crystal's structure and ground state.", "r²SCAN puts the magnetic metals Cr, Fe and Co too low in energy beside many of their compounds, so one that has been made can seem unstable, most of all where that element is among its competing phases.", "r²SCAN can give a metal moments that are too large, or that the real one lacks, and can choose the wrong order."], "caution": "The crystal's structure or ground state is in some doubt; see the notes after the results.", "values": {"anisotropy_constant_MJ_per_m3": -0.054, "anisotropy_energy_meV_per_magnetic_atom": -0.046, "easy_plane_at_right_angles_to": "c", "direction_is_clear_of_the_k_point_error": true, "orbital_moments_μB": {"spins along c": {"Sc2": -0.006, "Co": 0.056, "Rh": 0.016}, "spins along a": {"Sc2": -0.002, "Co": 0.053, "Rh": 0.016}}}, "structure": {"cell": {"a": 4.597, "c": 22.47}, "sites": [["Sc", "6c", 0, 0, 0.1211], ["Sc", "6c", 0, 0, 0.3715], ["Co", "3a", 0, 0, 0], ["Rh", "6c", 0, 0, 0.2503], ["Au", "3b", 0, 0, 0.5]], "relaxed_in": "r²SCAN", "starting_structure": "a calculated one from the Alexandria database"}, "ground_state": {"method": "r²SCAN", "program": "dft", "energy_above_hull_meV_per_atom": 56, "magnetic_order": "antiferromagnetic", "kind_of_order_is_decided_in_this_method": false}, "notes_on_the_results": {"notes": ["In the calculated order, spins are parallel out to 4.60 Å, and opposed in all of the Co–Co pairs at 7.95 Å and in none at 7.96 Å. The real crystal's pattern can be another.", "Spin–orbit coupling is added to the collinear state by second variation. In r²SCAN the spin moments within atomic spheres are Sc1 ±0.07, Sc2 ±0.13, Co ±1.54, Rh ±0.20 μB.", "The spins lie in the plane at right angles to c. Along c they cost 0.046 meV per magnetic atom more, so K = −0.054 MJ/m³, to within about 0.015 from the k-points and how they are summed.", "In meV per magnetic atom, the energy along a less that along c is made of −0.0261 from spin–orbit coupling in second variation with smearing, −0.0147 from removing the smearing and −0.0052 from the dipolar fields between the atoms (without a sample's shape). Half the change in each element's spin–orbit energy is Sc −0.0040, Co +0.0501, Rh −0.0334, Au −0.0332. That splits what two elements cause together equally between them, and would add up to the first part if second order were exact. The shares leave out what removing the smearing adds, so they are at best a rough guide to which element causes the anisotropy.", "Orbital moments are means over a site's atoms, projected on orthogonalised (Löwdin) atomic orbitals, in second variation, and positive where parallel to the atom's spin.", "The dipolar part is summed over the spin density of the run without spin–orbit coupling. It leaves out each atom's field on itself, taking an atom to be all the points that lie nearest to it.", "In its projected form, r²SCAN sees the spin density only along the direction that is being tested, so a tilt of the spins away from that direction has no exchange field.", "The finest k-mesh has 1,024 points. The directions' energies are summed on it by tetrahedra, which have no smearing but converge more slowly with the k-mesh. The density, the spin and orbital moments and the elements' shares have a Gaussian smearing of 0.1 eV. The PAW data and the cutoff, of 561 eV, are the defaults of the DFT code.", "The remaining notes are on the crystal's structure and ground state.", "The magnetic order is undecided, since the lowest states are too close to rank with confidence."]}, "run_times": {"this_property": ["r²SCAN single point (16 atoms, 128 k-points, spin-polarised): 47 s on 4 vCPUs (Intel Xeon).", "NumPy and SciPy, dipolar sum over the spin density: 14 s on 4 vCPUs (Intel Xeon).", "r²SCAN single point with force-theorem magnetic anisotropy, continued from the converged state, 2 runs (16 atoms, 128 k-points, spin-polarised): 1.8 min and 5.9 min (1,024-point k-mesh for the non-self-consistent bands) on 4 vCPUs (Intel Xeon).", "Together these used 35 vCPU-minutes."]}}